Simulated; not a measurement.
{"formula": "Cs3Sb2I9", "space_group": "P-3m1", "property": "an insulator's optical gap, which is its quasiparticle gap less the exciton's binding", "method": {"name": "G₀W₀ with the Wannier–Mott model, starting from the crystal as relaxed in r²SCAN+rVV10", "program": "dft", "as_run": ["Optical gap by G₀W₀, with the Wannier–Mott model in place of the Bethe–Salpeter equation, in the DFT code, from r²SCAN's states on its structure from r²SCAN+rVV10. Spin–orbit coupling, phonons and the ions' screening are left out."], "by_quantity": ["optical gap: G₀W₀ and the Wannier–Mott model, for the lowest exciton, which may be dark or indirect; with the binding by the Wannier–Mott model"], "in_general": "The lowest singlet exciton's binding energy is taken off G₀W₀'s gap from r²SCAN, which copper can make 1 eV too low. Spin–orbit coupling, phonons and the ions' screening are left out. The result missed 45 measured optical gaps above 3 eV by 0.4 eV on average, against HSE06's 0.8. It was 0.3 eV too high in d⁰ and f⁰ oxides under 5 eV, probably partly because our basis is incomplete, and averaged 0.3 too low above 5 eV. The DFT code calculates the quasiparticle levels and solves the equation. Our own scripts extrapolate both in k-points and basis, subtract the binding from the gap, and use the Wannier–Mott formula for an exciton that is too wide.", "caveats": ["No parameter was fitted to measurement, but r²SCAN is G₀W₀'s usual start here because it came nearest to measured gaps in tests, which may have included this crystal."]}, "notes": ["Optical gap by G₀W₀, with the Wannier–Mott model in place of the Bethe–Salpeter equation, in the DFT code, from r²SCAN's states on its structure from r²SCAN+rVV10. Spin–orbit coupling, phonons and the ions' screening are left out."], "caution": "Some of these results are doubtful; see the notes after them.", "structure": {"cell": {"a": 8.39, "c": 10.364}, "sites": [["Cs", "1a", 0, 0, 0], ["Cs", "2d", "1/3", "2/3", 0.3294], ["Sb", "2d", "1/3", "2/3", 0.8105], ["I", "3e", 0.5, 0, 0], ["I", "6i", 0.1656, 0.8344, 0.6614]], "relaxed_in": "r²SCAN+rVV10", "starting_structure": "a measured one from the Crystallography Open Database"}, "values": {"optical_gap_by_G₀W₀_and_the_Wannier–Mott_model_in_eV": "2.28 (with the binding by the Wannier–Mott model)", "energy_of_the_lowest_direct_exciton_by_G₀W₀_and_the_Wannier–Mott_model_in_eV": 2.31, "excess_of_the_least_direct_gap_over_the_band_gap_by_G₀W₀_before_the_exciton_in_eV": 0.03, "binding_energy_of_the_exciton_that_the_optical_gap_counts_in_eV": "0.1 (by the Wannier–Mott model)", "band_gap_by_G₀W₀_before_the_exciton_in_eV": 2.38, "is_found_to_have_a_dark_or_weak_lowest_exciton_with_no_bright_line_within_0.4_eV_(counted_as_no_if_its_brightness_isn't_calculated)": false}, "notes_on_the_results": {"notes": ["Band gap by G₀W₀: 2.38 eV, indirect, from a point near k = (0.13, 0.07, 0) to Γ. At their nearest, the two edges' k-points lie 0.15 Å⁻¹ apart. The least direct gap is 2.41 eV, at Γ. Here k is in the reciprocal axes of the conventional cell.", "The exciton is too wide for the equation's k-meshes, so its binding there isn't settled. The Wannier–Mott model stands in, with r²SCAN's masses and an electronic permittivity of 5.44 by perturbation theory. It gives a binding energy of 0.10 eV. The exciton's brightness isn't calculated.", "Optical gap: 2.28 eV, with a numerical error of about 0.07 eV. The binding energy is taken off the band gap, which lies a little under the least direct one.", "Spin–orbit coupling narrows r²SCAN's gap by 0.13 eV, which isn't included."], "on_the_method": {"caveats": ["The exciton is too wide for the equation's k-meshes, so its binding there isn't settled. The Wannier–Mott model stands in, with r²SCAN's masses and an electronic permittivity of 5.44 by perturbation theory. It gives a binding energy of 0.10 eV."], "uncertainty_of_the_calculation": {"optical gap": "0.07 eV"}}}, "run_times": {"this_calculation": ["G₀W₀@r²SCAN quasiparticle energies with their ground state, 3 runs (14 atoms): from 21 s (1 k-point, 1,540 bands, 100 eV screening cutoff) to 72 s (1 k-point, 1,655 bands, 105 eV screening cutoff) on 4 vCPUs (AMD EPYC), summing to 2.2 min.", "G₀W₀@r²SCAN quasiparticle energies with their ground state, 2 runs (14 atoms): 26 s (9 k-points, 1,540 bands, 100 eV screening cutoff) and 61 s (1 k-point, 3,152 bands, 165 eV screening cutoff) on 16 vCPUs.", "G₀W₀@r²SCAN quasiparticle energies with their ground state (14 atoms, 1 k-point, 6,126 bands, 260 eV screening cutoff): 66 s on 60 vCPUs (AMD EPYC).", "r²SCAN+rVV10 single point with band energies (14 atoms, 18 k-points, bands at 2 k-points): 11 s on 4 vCPUs (AMD EPYC).", "r²SCAN single point, 2 runs (14 atoms): 10 s (18 k-points) and 1.7 min (100 k-points) on 4 vCPUs.", "r²SCAN single point with band energies, 2 runs (14 atoms): 10 s (18 k-points, bands at 35 k-points) and 57 s (100 k-points, bands at 53 k-points) on 16 vCPUs.", "r²SCAN single point with band energies, 4 runs (14 atoms): from 19 s (100 k-points, bands at 6 k-points) to 1.8 min (18 k-points, bands at 23 k-points) on 4 vCPUs, summing to 4.4 min.", "r²SCAN DFPT permittivity and Born charges with their ground state (14 atoms, 36 k-points, 48-point k-mesh for the field's response in a reduced basis): 4.5 min on 16 vCPUs (AMD EPYC).", "BSE@r²SCAN singlet and triplet excitons with their ground state and RPA screening, 3 runs (14 atoms, 11 valence and 3 conduction bands, 507 empty bands in the screening, 50 eV screening cutoff): from 84 s (18 k-points) to 10 min (4×4×4 k-mesh) on 16 vCPUs, summing to 13 min.", "r²SCAN+SOC single point with band energies (14 atoms, 18 k-points, with a search for the band edges over many further k-points): 42 s on 16 vCPUs (Intel Xeon).", "Together these used 7.3 vCPU-hours."]}}